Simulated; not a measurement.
{"formula": "Au2Bi2Sb", "space_group": "R-3m", "property": "optical response and colour of a metal", "method": {"name": "r²SCAN+rVV10", "program": "dft", "known_error": "In our tests on 21 metals, its reflectance near 633 nm missed the measured one by 4 percentage points in the median, but by 19 to 28 in copper, TiN and AuAl₂, and in an earlier test by 38 in VN."}, "notes": ["The spectrum is that of independent particles, without local fields or spin–orbit coupling. The free electrons' damping isn't calculated, but taken as 0.1 eV. The transitions between bands are smeared by 0.1 eV, and their lifetimes, which would smooth peaks and dips, are left out.", "A reflectance is a flat surface's at normal incidence, and the colour is that of its mirror reflection in daylight. They and ε are means over polarisations. The film is free-standing and has that mean ε, and the sunlight is AM1.5G. The sphere is far smaller than the wavelength, and a value for a range is a mean over photon energy.", "r²SCAN+rVV10 puts the filled d bands of Au too high, so any transitions from them begin too low, in a true metal by some tenths of an eV.", "The lowest plasmon is taken as the first energy at which ε₁ rises through zero with an ε₂ under 2, or under 5 if that zero is sharp. The strongest peak of energy loss can lie far higher. Over 8 eV ε₁ often grazes zero, so the plasmon can be many eV wide, and another zero could have counted. Its energy hasn't been tested against measurement."], "structure": {"cell": {"a": 4.187, "c": 25.252}, "sites": [["Au", "6c", 0, 0, 0.393], ["Bi", "6c", 0, 0, 0.2106], ["Sb", "3a", 0, 0, 0]], "relaxed_in": "r²SCAN+rVV10", "starting_structure": "a calculated one from the Alexandria database"}, "values": {"unscreened_plasma_energy_of_free_electrons_eV": 8.37, "least_unscreened_plasma_energy_over_polarisations_eV": 7.98, "polarisation_of_plasmon_and_onset": "along c", "lowest_plasmon_eV": 10.35, "interband_onset_eV": null, "reflectance_percent": {"450 nm": 87, "550 nm": 87, "633 nm": 86, "650 nm": 86}, "permittivity_at_633_nm": {"ε1": -35, "ε2": 19}, "interband_ε2": {"0.5 eV": 127, "0.75 eV": 102, "1 eV": 60, "1.25 eV": 34, "1.5 eV": 33, "2 eV": 17, "3 eV": 4.5, "5 eV": 2.6}, "plasmonic_quality_−ε1/ε2_at_633_nm": 1.9, "colour_CIELAB": {"L*": 95, "a*": 0, "b*": 0, "C*": 0}, "sunlight_absorbed_by_an_opaque_piece_percent": 13, "daylight_through_a_10_nm_film_percent": 16, "width_of_hyperbolic_range_eV": 0.0, "absorption_of_a_small_sphere_in_water_um2_per_um3": {"400 to 700 nm": 5.4, "700 to 1350 nm": 1.3}, "mean_interband_ε2_from_800_to_2500_nm": 67}, "ground_state": {"method": "r²SCAN+rVV10", "program": "dft", "energy_above_hull_meV_per_atom": 40, "magnetic_order": "none"}, "notes_on_the_results": {"notes": ["The free electrons' plasma energy is 8.37 eV (8.0 across c and 9.1 along c). The plasmon is given for light polarised along c, where the crystal conducts best. With the transitions between bands, the lowest plasmon lies at 10.35 eV, where that polarisation's ε₁ rises through zero and ε₂, with the free electrons' part, is 1.6.", "Up to 8 eV, the mean ε₂ of the transitions between bands has a local peak of 3.3 at 6.5 eV. For light polarised along c, the ε₂ of the transitions between bands is already over 1 at 0.3 eV, the lowest energy that is looked at, so no onset is given. A clear window, in which it stays under 1 just above the plasmon, is looked for only where the plasmon lies under 5 eV.", "At 633 nm, depending on the polarisation, it reflects 84% across c and 90% along c, a contrast of 6 points.", "Between 0.5 and 5 eV, a small sphere of it in water absorbs with its most prominent peak at 4.67 eV, where its cross-section for each volume is 212 μm² per μm³ and ε is −3.6 + 2.1i. The sphere's plasmon needs ε₁ near −3.5 and a small ε₂."]}, "run_times": {"this_property": ["r²SCAN+rVV10 single point with independent-particle optics (5 atoms, 512 k-points, 79 bands, k·p interpolation between the k-points): 46 s on 4 vCPUs (AMD EPYC)."]}}